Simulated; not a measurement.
{"step": "CH3OH* → CH3O* + H*", "covered_by": "CH2CHCH2*, 3 in the cell, or 3.0 a nm²", "face": "Rh(111)", "about": "Part of a network of reactions for the thermal atomic layer deposition of Rh on itself. The slab was cut from the crystal at rev-vdW-DF2's lattice (a = 3.811 Å), and is 6.6 Å thick, with its lowest 50% of atoms held. In rev-vdW-DF2's tests of this slab with Cl, CO and an adatom, a finer k-mesh than the energies' moved an energy of adsorption by up to 0.01 eV (0.6%), a wider cell (where the site was the same) by 0.04 eV (2.1%), and more held layers by 0.06 eV (3.0%), where the percentages are of those energies' mean size. The clean slab has no moment in rev-vdW-DF2, but r²SCAN+rVV10 has a magnetic state that is 3 meV an atom lower, which isn't used.", "method": "Plane-wave PAW DFT in our DFT code. rev-vdW-DF2 made the structures and vibrations, from starts that learned potentials proposed, and r²SCAN+rVV10, optB88-vdW and RPBE are single points on those structures. optB88-vdW is close kin to rev-vdW-DF2, so their agreement shows little. RPBE has no dispersion, so it binds large fragments too weakly, to the slab and to each other. A star marks what is adsorbed. Energies are electronic, with no zero-point energy unless they say so. PET-MAD ran with D3 dispersion. The slab is Rh64, with its lowest 32 atoms held, in a cell of 1.01 nm² by 22.5 Å, with a dipole correction. Its k-mesh is 2×2 shifted for structures and 3×3 shifted for energies, which are extrapolated from a Gaussian smearing of 0.2 eV. Each energy had a search for lower electronic states. rev-vdW-DF2's also tested for a magnet, and the other methods have spin only where it found one. In a bond or a structure the slab's atoms are marked (s) and the layer's (l), and z is from the slab's highest atom under the layer alone. Atoms count as bonded within 1.22 times the sum of their covalent radii plus 0.1 Å, and hollows of different stacking aren't told apart. Wavenumbers are with the slab held still, so by the reduced mass the stretch of a bond to one of its atoms is too low, by up to about half where that atom is much the lighter. The layer is held still too, so the stretch of a heavy atom's bond to one of its light atoms can be several times too low. The layer's copies are spectators, and whatever the equation names is added to them. Every structure has that same count, which stay whole on the slab but are arranged anew, and its energy is taken against the layer alone, as its own search arranged it, which needn't be the lowest way. What is added can squeeze the spectators into the rest of a small cell, which can cost more than on a wide face at this coverage. Only a metal atom that is added, bare or in a complex, may bond to spectators, and not if one of its ligands is their like. Any other bond to one counts as another species, and so as another step. Whether such a layer would form, or last at a process's temperature, isn't tested here. Each reactant and product is at its lowest found, in a cell of its own with the whole layer.", "the_layer_alone_in_rev-vdW-DF2": {"copies_by_their_bonds": {"C to 1 Rh (×3)": 3}}, "search": "The learned potential PET-MAD began 18 scans and 40 guesses with the bonds half made, tried tops in 64 further arrangements of the spectators, and refined the lowest. DFT tried 3 of its lowest paths, and a lower one may exist. Moves between sites, of the spectators too, are taken to be faster than the step.", "known_errors": ["Against 15 barriers of small molecules on Ru, Rh, Ir and NiAl, derived from measurements (three are those of functionals that match molecular beams, one of them RPBE), the mean absolute error was 0.41 eV (46% of the mean size) in rev-vdW-DF2, 0.50 (55%) in r²SCAN+rVV10, 0.35 (39%) in optB88-vdW and 0.16 (18%) in RPBE. On average rev-vdW-DF2 put the 7 from the gas 0.56 eV (77%) too low, the 5 splittings on the surface 0.29 eV (31%) too low and the 3 recombinations 0.28 eV (22%) too high. In rev-vdW-DF2, 29 differences between them of over 0.2 eV (0.87 on average) were 58% off, and 86% had the right sign. So rev-vdW-DF2 missed our pass mark (0.2 eV and 25%, with differences under 50% off and 85% right in sign). RPBE met it. Trends between faces are barely tested. No measured case had a halogen, a precursor or a large ligand, or was on Mo or a silicide.", "That check is of clean faces. Among spectators only two values were checked, water's binding among O on Ru and CO's barrier to burning among O on Rh (with 0.44 of a layer, against the measured 0.5), and the mean absolute error was 0.18 eV (20% of the mean size) in rev-vdW-DF2, 0.33 (37%) in r²SCAN+rVV10, 0.18 (21%) in optB88-vdW and 0.27 (30%) in RPBE. These are too few for a pass.", "A lower arrangement may exist. A fragment that is no step's reactant has seldom had such a start.", "Of 161 random states and tops on covered faces, a search twice as long from another seed found one lower by over 0.1 eV for 29 (18%), by 1.12 eV at most, and only a higher one for 25. It found one for 1 of the 2 that had none.", "In 14 random cases with no spin in the narrower cells, VASP's r²SCAN+rVV10 gave the saddles' heights over their two ends within 0.008 eV of this program's on average (1.0% of their mean size), and 0.04 eV at worst."], "outcome": "The top is a saddle that was converged on DFT's forces, with a negative curvature along its mode. DFT relaxations from its two sides gave the structures before and after it. Those could stop at 0.05 eV/Å, so either may be a shelf and no true minimum.", "top_above_the_reactants_eV": {"covered": {"rev-vdW-DF2": 0.64, "r²SCAN+rVV10": 0.6, "optB88-vdW": 0.69, "RPBE": 0.98, "range": "0.38 eV, 52% of their mean size (0.09 eV without RPBE)"}, "clean": {"rev-vdW-DF2": 0.81, "r²SCAN+rVV10": 0.86, "optB88-vdW": 0.85, "RPBE": 0.93}}, "top_above_the_free_molecule_eV": {"covered": {"rev-vdW-DF2": 0.16, "r²SCAN+rVV10": 0.02, "optB88-vdW": 0.14, "RPBE": 1.21, "range": "1.19 eV, 311% of their mean size (0.14 eV without RPBE)", "signs": "too near zero to tell"}, "clean": {"rev-vdW-DF2": 0.15, "r²SCAN+rVV10": 0.03, "optB88-vdW": 0.15, "RPBE": 0.91}}, "top_above_the_products_eV": {"covered": {"rev-vdW-DF2": 0.81, "r²SCAN+rVV10": 0.97, "optB88-vdW": 0.81, "RPBE": 0.71, "range": "0.26 eV, 32% of their mean size (0.16 eV without RPBE)"}, "clean": {"rev-vdW-DF2": 1.01, "r²SCAN+rVV10": 1.15, "optB88-vdW": 1.0, "RPBE": 0.89}}, "reaction_energy_eV": {"covered": {"rev-vdW-DF2": -0.17, "r²SCAN+rVV10": -0.36, "optB88-vdW": -0.12, "RPBE": 0.28, "range": "0.64 eV, 275% of their mean size (0.24 eV without RPBE)", "signs": "differ, but only by RPBE's"}, "clean": {"rev-vdW-DF2": -0.2, "r²SCAN+rVV10": -0.3, "optB88-vdW": -0.15, "RPBE": 0.04}}, "rise_of_the_top_from_the_clean_face_eV": {"rev-vdW-DF2": 0.01, "r²SCAN+rVV10": -0.01, "optB88-vdW": -0.01, "RPBE": 0.3, "range": "0.31 eV, of values near zero (0.02 eV without RPBE)", "signs": "too near zero to tell"}, "rates": {"about": "By transition-state theory, at kT/h over the highest in free energy of the top and the two sides, with no tunnelling, diffusion or count of equivalent paths. Where two fragments meet, a constant is per site, and is to be multiplied by both coverages. The adsorbate's atoms vibrate harmonically on a rigid slab, with imaginary modes and those under 50 cm⁻¹ raised to that, which understates the entropy of what is loosely bound. They leave out the layer's own vibrations and the entropy of its arrangements.", "°C": [200, 300, 400], "forward": {"rev-vdW-DF2_zero_point_change_to_the_top_eV": -0.19, "rev-vdW-DF2_prefactor_over_the_top_at_300_°C_per_s": "1.6e+11", "log10_rate_constant_per_s": {"rev-vdW-DF2": [6.4, 7.3, 7.9], "r²SCAN+rVV10": [6.8, 7.6, 8.2], "optB88-vdW": [5.9, 6.9, 7.5], "RPBE": [2.8, 4.3, 5.3], "range": [4.0, 3.3, 2.9], "range_without_RPBE": [0.9, 0.7, 0.7]}}, "backward": {"rev-vdW-DF2_zero_point_change_to_the_top_eV": -0.09, "rev-vdW-DF2_prefactor_over_the_top_at_300_°C_per_s": "1.6e+13", "log10_rate_constant_per_s": {"rev-vdW-DF2": [5.5, 6.9, 7.9], "r²SCAN+rVV10": [3.8, 5.5, 6.7], "optB88-vdW": [5.6, 7.0, 7.9], "RPBE": [6.6, 7.8, 8.7], "range": [2.8, 2.3, 2.0], "range_without_RPBE": [1.8, 1.5, 1.2]}}, "from_the_gas": {"about": "Of an ideal gas that is trapped at every collision, and then either leaves or takes this step, on 15 sites a nm². It assumes a free way to where the path begins, which may be a ready hole in the layer, so the real chance may be orders of magnitude lower.", "collisions_per_site_and_s_at_10_Pa": [14000.0, 13000.0, 12000.0], "log10_chance_per_collision_if_the_way_in_is_free": {"rev-vdW-DF2": [-3.8, -3.7, -3.6], "r²SCAN+rVV10": [-2.3, -2.5, -2.6], "optB88-vdW": [-3.6, -3.5, -3.4], "RPBE": [-15.0, -12.9, -11.4], "range": [12.7, 10.4, 8.8], "range_without_RPBE": [1.5, 1.2, 1.0]}}}, "in_rev-vdW-DF2": {"apart": {"CH3OH*": "no bond to the slab", "CH3O*": "O to 3 Rh", "H*": "H to 3 Rh"}, "along_the_path": {"before": {"eV_against_the_top_on_the_structures_mesh": -0.61, "parting_O5–H6_Å": 0.99, "bonded": "no bond to the slab"}, "top": {"eV_against_the_top_on_the_structures_mesh": 0.0, "parting_O5–H6_Å": 1.51, "bonded": "O to 1 Rh; H to 1 Rh"}, "after": {"eV_against_the_top_on_the_structures_mesh": -0.3, "parting_O5–H6_Å": 2.57, "bonded": "O to 1 Rh; H to 2 Rh"}}, "at_the_top": {"bonds_to_the_slab_Å": {"O5–Rh(s)": [2.12], "H6–Rh(s)": [1.71]}, "own_bonds_Å": {"C1–H2": 1.11, "C1–H3": 1.11, "C1–H4": 1.12, "C1–O5": 1.41}, "bader_charge_e": -0.32, "bader_charges_e": {"C1": 0.51, "H2": -0.0, "H3": 0.0, "H4": -0.01, "O5": -0.95, "H6": 0.13}, "work_function_eV": {"the_layer_alone": 4.13, "with_it": 4.2}, "wavenumbers_cm-1": "548i 77 112 181 215 266 380 560 902 1022 1108 1112 1383 1399 1409 2732 2889 2932", "to_the_nearest_spectators_Å": ["H2–H(l) 2.34", "H2–H(l) 2.55", "H4–H(l) 2.69"], "structure_Å": "C1 0.00 0.00 2.71; H2 -0.90 0.64 2.80; H3 0.39 -0.21 3.73; H4 -0.32 -0.97 2.25; O5 1.01 0.64 1.96; H6 1.74 -0.40 1.15; Rh(s) 0.66 0.86 -0.11; Rh(s) 2.03 -1.46 -0.17; H(l) -1.69 2.78 2.30; H(l) -3.34 0.11 2.28; H(l) -0.30 -3.65 2.17"}}, "notes": ["CH3OH* is bound differently on the clean face (O to 1 Rh), so the two faces' values are of unlike states.", "In RPBE the reactant lies above the free molecule at this structure, so barriers and rates from that state mean little there."], "doubts": ["The barrier to getting through the layer from the gas has no estimate here, and may be what limits this step."], "run_times": ["a search for a fragment's layers with the learned potential PET-MAD (136 atoms): 3,012 s on 16 vCPUs (AMD EPYC).", "anneals by molecular dynamics, and relaxations with a learned potential, and not DFT (88 atoms): 107 s on one shared H100.", "relaxations with a learned potential, and not DFT (88 atoms): 1 s on one shared H100.", "rev-vdW-DF2 relaxation of a slab in our DFT code, 5 runs (88 atoms): 76 to 105 s each on 16 vCPUs (AMD EPYC).", "rev-vdW-DF2 single point on a slab in our DFT code, with a search for lower electronic states, 4 runs (88 to 94 atoms): 24 to 1,047 s each on 16 vCPUs (AMD EPYC, Intel Xeon).", "a search for a fragment's poses with the learned potential PET-MAD (70 atoms): 238 s on 16 vCPUs (AMD EPYC).", "a search for a step's saddles with the learned potential PET-MAD, 2 runs (70 to 94 atoms): 718 to 1,273 s each on 16 vCPUs (AMD EPYC).", "a search for a fragment's poses among spectators with the learned potential PET-MAD (94 atoms): 507 s on 16 vCPUs (AMD EPYC).", "rev-vdW-DF2 search for a saddle and its ends in our DFT code, with the learned potential PET-MAD choosing the steps (94 atoms): 949 s on 16 vCPUs (AMD EPYC).", "r²SCAN+rVV10 single point on a slab in our DFT code, with a search for lower electronic states, 2 runs (88 to 94 atoms): 127 to 176 s each on 16 vCPUs (AMD EPYC).", "optB88-vdW single point on a slab in our DFT code, with a search for lower electronic states, 2 runs (88 to 94 atoms): 74 s each on 16 vCPUs (AMD EPYC, Intel Xeon).", "RPBE single point on a slab in our DFT code, with a search for lower electronic states, 2 runs (88 to 94 atoms): 41 to 45 s each on 16 vCPUs (AMD EPYC).", "rev-vdW-DF2 force constants of an adsorbate by finite differences in our DFT code (94 atoms): 518 s on 16 vCPUs (Intel Xeon)."]}